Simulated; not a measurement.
{"formula": "Ce2TaNbN6", "space_group": "P2_1/c", "property": "relaxed structure and formation energy", "method": {"name": "r²SCAN", "program": "dft", "known_error": "On compounds other than oxides and halides in our tests, it missed measured formation enthalpies by 0.06 eV per atom and volumes by 1.6% on average. Its competing phases and elements may have used any of our builds. Put on one zero, their energies agreed within 0.13 meV per atom in nine of ten, but about one magnetic run in fifty ended in another state."}, "notes": ["A learned potential took the relaxation's first steps, and DFT finished it. No distortion of lower symmetry was looked for, except any that an order of spins or orbitals brings, so the crystal may be unstable against one.", "The values with spin–orbit coupling rest on a further run, with no atom moved. All the others leave it out.", "The hull is built from a list of measured and predicted phases of these elements, in the same method. Most of those were relaxed by a learned potential and then loosely by DFT, which in a few left the potential's cell as it was.", "In our tests the cohesive energies of 22 transition metals missed by 0.4 eV per atom on average, and a compound carries its elements' errors in proportion.", "A label such as N1 counts that element's sites, in the structure's order.", "The formation energy is relative to fcc Ce, bcc Ta, bcc Nb and N₂ molecules.", "Our list of phases has no other structure of this formula, so none was compared."], "caution": "Some of these results are doubtful; see the notes after them.", "values": {"formation_energy_eV_per_atom": -1.476, "energy_above_hull_meV_per_atom": 38, "cohesive_energy_eV_per_atom": 6.58, "band_gap_eV": 0.44, "gap_is_direct": true, "least_direct_gap_eV": 0.44, "density_g_per_cm3": 8.37, "volume_Å3_per_atom": 12.66, "magnetic_order": "none", "formation_energy_with_spin_orbit_eV_per_atom": -1.478, "band_gap_with_spin_orbit_eV": 0.42, "least_direct_gap_with_spin_orbit_eV": 0.42, "dimensions_of_bonding": 3, "is_polar": false, "nearest_neighbours_Å": {"Nb–N": 2.07, "Ta–N": 2.07, "Ce–N": 2.31}, "neighbours": {"Ce": "8 N at 2.31 to 2.80 Å, 4 Nb at 3.26 to 3.69 Å, 4 Ta at 3.27 to 3.69 Å and 6 Ce (2 at 3.94, 2 at 4.01 and 2 at 4.04 Å) [2 more N at 3.34 to 3.35 Å]", "Ta": "6 N (4 at 2.07 and 2 at 2.09 Å) and 8 Ce at 3.27 to 3.69 Å [TaN₆ octahedron]", "Nb": "6 N (2 at 2.07, 2 at 2.08 and 2 at 2.10 Å) and 8 Ce at 3.26 to 3.69 Å [NbN₆ octahedron]", "N1": "1 Ta at 2.07 Å, 1 Nb at 2.08 Å and 2 Ce at 2.31 and 2.49 Å", "N2": "1 Nb at 2.07 Å, 1 Ta at 2.09 Å (Nb–N–Ta 147°) and 3 Ce (1 at 2.34, 1 at 2.71 and 1 at 2.80 Å)", "N3": "1 Ta at 2.07 Å, 1 Nb at 2.10 Å and 3 Ce (1 at 2.34, 1 at 2.71 and 1 at 2.80 Å)"}, "shortest_distances_of_other_pairs_Å": {"Ta–Nb": 3.97}, "lowest_mixture_of_other_formulas": [{"formula": "CeNbN3", "space_group": "Pnma", "share_of_atoms": 0.5, "formation_energy_eV_per_atom": -1.474, "structure_is_from": "our own calculations"}, {"formula": "CeTaN3", "space_group": "Pnma", "share_of_atoms": 0.5, "formation_energy_eV_per_atom": -1.554, "structure_is_from": "our own calculations"}], "energy_above_that_mixture_meV_per_atom": 38}, "structure": {"cell": {"a": 5.591, "b": 5.699, "c": 9.717, "beta": 125.11}, "sites": [["Ce", "4e", 0.2567, 0.0455, 0.7501], ["Ta", "2a", 0, 0, 0], ["Nb", "2d", 0.5, 0, 0.5], ["N", "4e", 0.1481, 0.0315, 0.2496], ["N", "4e", 0.2494, 0.6966, 0.0527], ["N", "4e", 0.3551, 0.1956, 0.0528]], "relaxed_in": "r²SCAN", "before_relaxation": {"source": "a calculated one from the Alexandria database", "space_group": "P2_1/c", "cell": {"a": 5.619, "b": 5.748, "c": 9.764, "beta": 125.12}, "sites": [["Ce", "4e", 0.2581, 0.0494, 0.75], ["Ta", "2a", 0, 0, 0], ["Nb", "2d", 0.5, 0, 0.5], ["N", "4e", 0.1448, 0.0334, 0.249], ["N", "4e", 0.2502, 0.697, 0.0545], ["N", "4e", 0.3565, 0.195, 0.0545]]}}, "notes_on_the_results": {"notes": ["With a gap as narrow as this crystal's, r²SCAN can put the wrong valley lowest, as it does in Ge.", "Through its 8 N, Ce shares faces with 1 Ta and 1 Nb, edges with 4 Ce, 2 Ta and 2 Nb, and corners with 6 Ce, 1 Ta and 1 Nb. Through its 6 N, Ta shares faces with 2 Ce, edges with 4 Ce, and corners with 2 Ce and 6 Nb. Through its 6 N, Nb shares faces with 2 Ce, edges with 4 Ce, and corners with 2 Ce and 6 Ta.", "The relaxed crystal is itself among the listed phases, one from Alexandria.", "No moments survive from a start with parallel spins.", "The band gap is direct, at Γ.", "In r²SCAN, a gap as narrow as this crystal's is often half the real one, or less."]}, "run_times": {"relaxation_and_ground_state": ["The learned potential PET-MAD, first guess at the structure, which DFT may not use (20 atoms): 10 s on 4 vCPUs (AMD EPYC).", "r²SCAN single point, 2 runs (20 atoms): 22 s (60 k-points) and 32 s (36 k-points, spin-polarised) on 4 vCPUs (Intel Xeon).", "r²SCAN single point, 2 runs (20 atoms): 14 s (150 k-points) and 22 s (192 k-points) on 16 vCPUs (Intel Xeon).", "r²SCAN relaxation (20 atoms, 72 k-points, 6 steps): 24 s on 16 vCPUs (Intel Xeon).", "r²SCAN single point with band energies (20 atoms, 96 k-points, bands at 160 k-points): 25 s on 16 vCPUs (Intel Xeon).", "r²SCAN single point with band energies (20 atoms, 96 k-points, bands at 5 k-points): 30 s on 4 vCPUs (Intel Xeon).", "r²SCAN+SOC single point with band energies (20 atoms, 60 k-points, bands at 11 k-points): 33 s on 16 vCPUs (Intel Xeon).", "Together these used 38 vCPU-minutes."]}}